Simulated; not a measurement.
{"formula": "SrSnSi3O9", "space_group": "P-6c2", "property": "point defect", "of": {"defect": "Li on Sr's site"}, "method": {"name": "DD-RSH-CAM supercell at one k-point, with the atoms held where r²SCAN left them after a search in PBEsol, and corrected for its size", "program": "VASP 6.6.1, with our DFT code for the band gap and the permittivities, and pydefect 0.10.1 for the correction", "known_error": "Four deep acceptors' levels were 0.4 to 1.2 eV deeper than measured."}, "notes": ["Charges from +1 to −1 were calculated, in a supercell of 84 atoms whose images lie 9.9 Å apart. There, at one mean-value k-point, away from Γ, VASP relaxed nine defect structures with PBEsol, and then, with r²SCAN, the best at each charge that the defect held. A relaxation stops, often at its first step in the second functional, once it is predicted to gain under 4 meV more in the first or 8 meV in the second, and that gain is counted. One that runs out of steps may have up to 50 meV left. The size correction (after Kumagai and Oba) uses a static permittivity of 7.2 to 7.6 by axis.", "VASP then ran DD-RSH-CAM on three of the defect's structures and on the perfect cell, with the atoms held. Those are the states that were stable in r²SCAN or might become so, and the hybrid hasn't tested any other charge. The valence-band top is the perfect cell's highest level, moved by r²SCAN's step from its k-point to the true top, and the gap of 8.3 eV is DD-RSH-CAM's by our DFT code. These values leave out spin–orbit coupling, which hardly changes the ground state's gap. DD-RSH-CAM's share of exact exchange falls from 100% at short range to 37% at long range, which is the inverse of the crystal's electronic permittivity, and is half way between at 0.3 Å.", "Only the nearest neighbours are listed, so longer bonds may be left out.", "In our tests on nine oxides of Zn, Cd or main-group metals, DD-RSH-CAM's gap was always wider than the measured one, by 0.7 eV on average. So this gap may be too wide, and levels may lie nearer one edge or both than is given.", "The remaining notes are on the crystal's structure and ground state.", "The gap in r²SCAN is typically 20 to 30% too narrow, by our tests."], "caution": "Some of these results are doubtful; see the notes after them.", "values": {"host_band_gap_eV": 8.3, "stable_charges": [0, -1], "further_charges_may_be_stable": true, "transition_levels": [{"charges": "0/-1", "above_valence_band_eV": 2.78, "below_conduction_band_eV": 5.53}]}, "structure": {"cell": {"a": 6.614, "c": 9.902}, "sites": [["Sr", "2a", 0, 0, 0], ["Sn", "2c", "1/3", "2/3", 0], ["Si", "6k", 0.4379, 0.0497, 0.25], ["O", "6k", 0.4157, 0.2852, 0.25], ["O", "12l", 0.0873, 0.3969, 0.1135]], "relaxed_in": "r²SCAN", "starting_structure": "a guess, made by putting other elements into another crystal's structure, and relaxing or resizing it with learned potentials"}, "ground_state": {"method": "r²SCAN", "program": "our DFT code", "energy_above_hull_meV_per_atom": 0, "magnetic_order": "none"}, "notes_on_the_results": {"notes": ["As the Fermi level rises through the gap, the defect's charge goes from 0 to −1. (0/−1) lies 2.78 eV above the valence-band top and 5.53 eV below the conduction-band bottom. No positive state was found to be stable in the gap (but no starting structure put a second hole into the first one's distortion).", "Counting from the valence-band top, the study from r²SCAN's energies, in HSE06's gap of 5.7 eV, has (0/−1) at 1.68 eV. That puts (0/−1) 4.05 eV below HSE06's conduction-band bottom. That study's energy at a charge of 0 isn't plain r²SCAN's, whose self-interaction tends to spread a carrier. The trapped hole's energy is taken from its orbital, as calculated in the same structure without that carrier.", "At a charge of −1, it has 3 O at 1.99 to 2.28 Å, where Sr had 6 O at 2.64 Å (of which 3 O are now 3.05 to 3.75 Å away), and lies 1.1 Å off the site. At a charge of 0, with one unpaired electron and 85% of the atoms' spin on one O, it has 4 O at 1.97 to 2.31 Å, where Sr had 6 O at 2.64 Å (of which 3 O are now 3.34 to 4.00 Å away), and lies 1.3 Å off the site.", "At a charge of 0, DD-RSH-CAM leaves a force of 1.3 eV/Å, net of any in the perfect cell, on an atom, so that state might gain up to some tenths of an eV by relaxing. With self-interaction taken out, the study in r²SCAN traps a hole 1.68 eV from the valence-band top, at a charge of 0. Methods can differ by half an eV or more on such a carrier, even on one structure."]}, "run_times": {"this_property": ["Our DFT code, r²SCAN DFPT permittivity and Born charges with their ground state (28 atoms, 48 k-points, further k-points of its own for the field's response): 17 s on 16 vCPUs (AMD EPYC).", "Our DFT code, RPA@r²SCAN dielectric matrix at one q-point with its ground state (28 atoms, 4 k-points, 1,565 empty bands, 150 eV screening cutoff): 98 s on 16 vCPUs (Intel Xeon).", "Our DFT code, DD-RSH-CAM single point (28 atoms, 18 k-points): 77 s on 16 vCPUs (Intel Xeon).", "Our DFT code, DD-RSH-CAM's screened stand-in single point with band energies (28 atoms, 18 k-points, bands at 1 k-point): 63 s on 16 vCPUs (Intel Xeon).", "Our DFT code, r²SCAN single point (28 atoms, 48 k-points): 28 s on 4 vCPUs (Intel Xeon).", "Our DFT code, HSE06 single point with band energies (28 atoms, 18 k-points, bands at 1 k-point): 35 s on 16 vCPUs (AMD EPYC).", "Our DFT code, r²SCAN single point with band energies (28 atoms, 75 k-points, bands at 4 k-points): 21 s on 4 vCPUs (Intel Xeon).", "Our DFT code, r²SCAN DFPT Γ-point phonons, permittivity and Born charges with their ground state (28 atoms, 48 k-points, further k-points of its own for the field's response): 81 s on 16 vCPUs (AMD EPYC).", "pydefect, finite-size charge corrections, 19 runs: 2 to 4 s each on 4 vCPUs (AMD EPYC), summing to 55 s.", "Its runs, timed or not, include those on the perfect crystal, and the semilocal search for the defect's structures."]}}